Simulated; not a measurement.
{"formula": "ZrRu3C", "space_group": "Pm-3m", "property": "vacancy", "of": {"defect": "Zr vacancy", "charge": 0}, "method": {"name": "r²SCAN supercell, relaxed in a fixed cell", "program": "dft", "known_error": "In 25 pure metals the vacancy's energy was 0.3 eV from the measured one on average and up to 1.1 eV off; no alloy or metallic compound was checked, and of magnetic compounds only two oxides, whose O vacancies were 0.3 and 0.9 eV too high."}, "notes": ["It is in a supercell of 60 atoms that repeats every 10.0 Å.", "In the compound the chemical potential of Zr is at most its element's, and wherever it is lower, the vacancy costs less by as much."], "caution": "Some of these results are doubtful; see the notes after them.", "structure": {"cell": {"a": 4.072}, "sites": [["Zr", "1a", 0, 0, 0], ["Ru", "3c", 0, 0.5, 0.5], ["C", "1b", 0.5, 0.5, 0.5]], "relaxed_in": "r²SCAN", "starting_structure": "a calculated one from the Materials Project"}, "values": {"formation_energy_with_its_atom_put_in_its_element_eV": 5.19, "the_same_with_no_atom_moved_eV": 5.48, "element_as": "ω-Zr (space group P6/mmm, lower in r²SCAN than its usual form)", "change_of_net_moment_muB": 0.0}, "ground_state": {"method": "r²SCAN", "program": "dft", "energy_above_hull_meV_per_atom": 30, "magnetic_order": "none"}, "notes_on_the_results": {"notes": ["Relaxing moves the nearest atoms: 12 Ru by 0.05 Å outwards.", "The defect shifts the Fermi level of so small a cell, so the energy can lie 0.5 eV above a lone defect's.", "A learned potential (PET-OMat) gave DFT its first guess, and found no other low minimum by pushing the atoms around this vacancy."]}, "run_times": {"this_property": ["The learned potential PET-OMat, relaxations of a supercell with a vacancy (59 atoms, 1 defect position): 52 s on 16 vCPUs (AMD EPYC).", "r²SCAN relaxation in a fixed cell, 2 runs (3×3×3 k-mesh): 23 s (59 atoms, 4 steps) and 32 s (60 atoms, 5 steps) on 16 vCPUs (AMD EPYC).", "r²SCAN single point, 4 runs (59 atoms): from 19 s (3×3×3 k-mesh) to 1.9 min (192 k-points) on 16 vCPUs (AMD EPYC), summing to 4.4 min.", "r²SCAN single point, 2 runs (5 atoms): 8 s (324 k-points) and 27 s (2,304 k-points) on 4 vCPUs (AMD EPYC).", "Together these used 1.7 vCPU-hours.", "Its runs, timed or not, include those on the perfect crystal, but not any shared ones behind its element's energy."]}}